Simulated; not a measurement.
{"material": "amorphous Si₅₀B₄₀P₁₀ oxide", "nominal_atomic_percent": {"B": 14.04, "O": 64.91, "P": 3.51, "Si": 17.54}, "how_its_cells_were_made": "The learned potential PET-MAD-S 1.6 cooled 6 melts of about 101 atoms (starting temperature 4000 to 4500 K) at 110 to 120 K/ps, with its pressure corrected to DFT's, to 45% of their starting temperature, and then to 300 K in a few ps. VASP, in r²SCAN+rVV10 without spin, then relaxed each glass's atoms and volume at 0 K. Springs kept the hot anions from pairing. So fast a quench leaves more disorder than a real glass has, and the composition may really crystallise or unmix.", "cell": "Number 3 of 6. One cell's values scatter about the glass's.", "atoms_in_the_cell": {"B": 14, "O": 67, "P": 4, "Si": 18}, "structure": {"method": "A learned potential's quench, last relaxed in r²SCAN+rVV10 by our DFT code.", "cubic_cell_side_angstrom": 11.281, "positions_angstrom": {"B": [[9.88, 5.25, 9.28], [9.03, 3.34, 6.25], [4.3, 2.08, 10.69], [6.82, 11.26, 0.79], [11.24, 1.07, 4.55], [6.38, 3.12, 3.4], [0.57, 5.47, 3.36], [9.8, 10.56, 8.97], [8.02, 3.48, 9.14], [11.04, 3.58, 4.71], [2.59, 6.06, 6.83], [7.46, 8.81, 7.64], [8.79, 8.86, 3.86], [3.36, 1.35, 8.44]], "O": [[10.14, 6.55, 8.82], [9.83, 9.48, 4.47], [3.15, 6.46, 8.01], [4.46, 1.62, 0.68], [0.28, 0.07, 3.67], [10.64, 6.05, 3.11], [2.88, 0.19, 7.85], [1.76, 6.39, 10.39], [5.98, 10.9, 4.89], [2.26, 4.33, 9.4], [8.57, 5.89, 1.45], [9.46, 10.82, 7.61], [2.53, 3.15, 2.67], [8.48, 2.47, 9.92], [8.67, 10.85, 9.85], [4.71, 3.34, 10.43], [7.5, 9.09, 4.24], [10.04, 9.0, 9.1], [1.78, 9.25, 7.75], [8.5, 7.89, 7.41], [4.32, 9.35, 7.69], [8.95, 8.04, 2.8], [1.88, 6.99, 6.12], [0.46, 8.93, 2.7], [8.67, 3.38, 1.0], [8.7, 4.69, 8.97], [1.29, 4.15, 0.6], [3.84, 0.91, 3.1], [5.13, 8.5, 4.87], [10.86, 4.65, 9.99], [6.62, 10.35, 11.04], [5.97, 11.17, 1.86], [5.13, 4.03, 6.54], [7.78, 3.88, 6.12], [10.61, 7.48, 0.86], [6.42, 4.81, 0.49], [10.57, 10.15, 0.66], [1.06, 9.31, 5.21], [3.57, 10.43, 1.06], [9.22, 2.25, 7.1], [1.44, 0.24, 0.02], [10.06, 3.91, 5.58], [8.4, 0.49, 5.4], [10.97, 0.72, 5.85], [7.18, 9.13, 8.94], [3.31, 2.56, 5.14], [3.38, 2.49, 7.72], [6.82, 9.35, 6.6], [5.04, 3.3, 3.33], [3.71, 1.27, 9.75], [6.42, 0.31, 8.83], [3.82, 4.87, 1.18], [11.19, 2.35, 4.12], [2.66, 4.77, 6.4], [1.69, 5.71, 2.6], [10.92, 7.96, 6.97], [6.93, 1.96, 3.87], [3.03, 9.88, 9.79], [6.27, 1.74, 6.4], [10.31, 1.46, 0.28], [6.83, 3.36, 8.49], [1.55, 8.9, 0.33], [7.18, 4.14, 2.95], [0.65, 4.54, 4.34], [10.95, 11.2, 9.47], [7.74, 0.97, 0.74], [4.47, 5.85, 10.17]], "P": [[3.12, 9.95, 8.24], [7.17, 10.59, 9.58], [9.9, 7.89, 8.11], [6.25, 9.37, 5.13]], "Si": [[2.41, 10.22, 11.25], [2.37, 4.48, 1.78], [1.18, 8.39, 6.51], [3.02, 5.82, 9.46], [4.43, 0.35, 1.7], [9.71, 6.84, 2.06], [0.15, 8.85, 1.11], [9.52, 0.73, 6.56], [3.61, 3.45, 6.45], [1.11, 4.86, 10.46], [3.67, 2.46, 3.57], [0.09, 9.77, 4.01], [6.88, 0.95, 5.14], [6.49, 3.26, 6.93], [7.68, 4.56, 1.48], [11.11, 0.15, 11.06], [8.81, 2.03, 0.15], [4.89, 4.71, 11.26]]}}, "density": {"method": "The volume that VASP's r²SCAN+rVV10 gave after the learned potential's quench.", "known_error": "It was 4% from the measured density (root mean square) in 45 oxide glasses and dense films.", "g_per_cm3": 2.14}, "thermal_conductivity": {"method": "Calculated by the harmonic theory of Allen and Feldman, in r²SCAN+rVV10 without spin, by our plane-wave PAW DFT code. That relaxed the cell's atoms again at its volume, to 0.003 eV/Å, and found its force constants by perturbation theory, at 500 eV and Γ. They were interpolated to 4×4×4 wavevectors, with the long-ranged forces of the Born charges. A mode's diffusivity sums its couplings to the others by the heat flux, and we gave that sum's delta function a Gaussian's standard deviation of 1.7 meV, which is four spacings of the lower half of the modes. The modes have Bose–Einstein statistics, and the structure is frozen at every temperature. Anharmonicity, the long free paths of sound waves, any electrons' heat and a film's interfaces are left out.", "known_error": "It usually reads low, and it failed its check on films. For about 55 bulk oxide glasses at room temperature, it gave a median 0.8 of the measured value, and 0.65 to 1.1 for eight in ten. About a quarter of those were measured as diffusivities, which we multiplied by our own heat capacities. For 19 oxide and nitride films the median was 0.8 too, but that range was 0.5 to 1.6, and it predicted the changes between one laboratory's films no better than assuming none. In–Zn and In–Ga–Zn oxides read 0.45 to 0.75, and no oxide of Hf or Zr could be checked. Other temperatures are nearly unchecked, and the cold values can be much lower still, as Si₃N₄'s was at 100 K.", "at_300_k_w_per_m_k": 0.702, "along_x_y_and_z_at_300_k_w_per_m_k": [0.671, 0.675, 0.759], "by_temperature_w_per_m_k": {"100 K": 0.351, "150 K": 0.483, "200 K": 0.578, "250 K": 0.648, "300 K": 0.702, "400 K": 0.779, "500 K": 0.83, "600 K": 0.866}}, "dielectric_response": {"method": "Perturbation theory in r²SCAN+rVV10 by our DFT code, on a shifted 2×2×2 mesh, with the ions' part from the harmonic modes at Γ. One soft mode can dominate that part in a cell.", "known_error": "These weren't themselves checked against measurements. In 356 oxide cells both constants were a median 2% above those of a method in VASP, whose static constant erred by about 25% against measured oxides. That one was 1.6 to 1.8 times too high for five of nine films with much La or Zr, and only 0.4 to 0.6 of the four highest measured constants, those of Nb₂O₅, SrTa₂O₆, LaLuO₃ and a bismuth borate.", "electronic_dielectric_constant": 2.16, "static_dielectric_constant": 3.69, "mean_born_charges_e": {"B": 2.28, "O": -1.54, "P": 3.49, "Si": 3.19}}, "run_times": ["r²SCAN+rVV10 relaxation, perturbation theory with a field and Allen–Feldman sums in our DFT code (103 atoms): 449 s on 16 vCPUs (AMD EPYC)."]}